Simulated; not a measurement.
{"material": "amorphous SiO₂/largely crystalline HfO₂ with an oxide layer of 75% Zr and 25% Sr", "family": "dipole layers between amorphous silica and largely crystalline hafnia", "design": {"dopant": "Sr", "codopant": "Zr", "share": 75}, "added_cations_1e14_per_cm2": {"Sr": 1.81, "Zr": 5.44}, "method": "Learned potentials made this structure. NEP89 quenched the two films, and PET-MAD relaxed them, and then, with every mass set to 25 u, melted the middle of the stack at 5000 K, held it at 3200 K for 4.5 ps, cooled it to 1400 K in 9 ps and then to 100 K, and relaxed it. r²SCAN at 500 eV (PAW, Γ point, dipole correction) then relaxed it for up to 12 steps, towards 0.12 eV/Å. Atoms tagged 0 stayed where the potentials put them, and those tagged 2 moved as one body. The undoped stacks' and crystalline oxides' values were calculated beforehand in the DFT code, with the same PAW files. A threshold shift is the vacuum step of a blank, which is the same stack with a layer of HfO₂, less this stack's.", "check_against_measurements": "This method missed its check: for six elements, differences between mean shifts were 0.32 V off, where 0.25 was allowed and predicting no change gives 0.44. That supports a large change's direction, and not its size. The other quantities are unchecked. Measured with Sr alone, in other stacks: the most negative of five caps of unknown dose (Kirsch et al., Applied Physics Letters, 2008), whose shifts were 0.25 to 0.6 V in size (Sivasubramani et al., VLSI Symposium 2007). No measured shift was compared for Zr.", "limits": "There is no silicon channel, gate metal or fixed charge, and the layer was put at the interface by hand. The potentials have no explicit long-range electrostatics. PET-MAD's energies favour large dipoles more than r²SCAN's do, so it probably exaggerates differences between layers. The slab's free faces can set its gap. The melt's height is fixed by an assumed volume for each oxide, which the added thickness mostly repeats.", "note": "This is one small glass. Its step scatters from glass to glass by 0.6 to 1.2 V, depending on the layer, so only the mean of many is a prediction. A state's shares are as the DFT code divides it among the atoms, and another division would give other shares.", "zero_of_the_shifts": "The blank only adds HfO₂ to HfO₂, which should shift nothing, yet its vacuum step lies 0.26 ± 0.05 V from that of the stack with no layer, for an unknown cause. So the zero of these shifts is unsure by about that much, and those from the blank were mostly more negative than the measured ones.", "threshold_shift_of_all_cells_V": {"mean": -0.429, "standard_error": 0.064, "cells": 127, "mean_from_the_stack_with_no_layer": -0.161}, "r2SCAN": {"vacuum_step_hafnia_less_silica_eV": -0.556, "slab_gap_eV": 4.007, "highest_filled_state_shares": {"Si": 0.0, "O": 0.94, "Hf": 0.05, "Zr": 0.01, "Sr": 0.0}, "lowest_empty_state_shares": {"Si": 0.01, "O": 0.37, "Hf": 0.07, "Zr": 0.55, "Sr": 0.0}, "threshold_shift_V": -0.405, "largest_force_left_eV_per_angstrom": 0.333, "dopants": {"Sr": {"effective_coordination_number": 5.79, "oxygen_bond_angstrom": 2.546, "share_of_its_oxygens_on_Si": 0.58, "share_of_its_oxygens_on_Hf": 0.5}, "Zr": {"effective_coordination_number": 5.39, "oxygen_bond_angstrom": 2.089, "share_of_its_oxygens_on_Si": 0.39, "share_of_its_oxygens_on_Hf": 0.52}}, "Si_O_Si_bridges": 42, "oxygens_on_one_Si": 12, "O_O_bonds": 0}, "structure_from_the_learned_potentials": {"cell_angstrom": [10.5, 10.5, 29.0], "elements": "Si O Si O O Si Si O Si O O O O Si O Si O O O O Si O Si O O Si Si Si O O O O Si O O Si O O O Si O O O Si O Si O O O O O O O Si Si O O O O O O O Si Si Si O Si O O Si O O Hf Hf Hf Hf Hf O O O Hf Hf O Hf Hf O O O O O O Hf O O O O O O Hf Hf O Hf O O O O O O Hf O O O Hf O Hf O Hf Hf O O O O O Hf O Hf O O O O O Hf Hf O Hf Hf O O O O O O O O O O Zr Zr Sr O O O O Zr O Zr Zr O O O O Sr Zr O O O", "tags": "1111001010010000000001011110000101010010101000101011001100011111111100112221222221112211211212121111121211121212221211212212121212211221211121221111111111111111111111", "positions_angstrom": [[7.45, 4.859, 9.227], [4.282, 1.485, 12.679], [9.745, 1.409, 14.082], [0.549, 2.13, 13.379], [0.617, 8.298, 5.899], [5.634, 7.336, 8.58], [6.332, 3.826, 12.0], [6.863, 6.361, 9.03], [0.303, 7.349, 11.518], [8.092, 10.269, 7.976], [0.619, 5.64, 6.035], [5.114, 8.023, 9.922], [3.835, 1.949, 5.409], [0.667, 4.243, 6.865], [4.625, 6.351, 7.754], [8.202, 0.136, 6.381], [4.425, 3.103, 7.65], [7.179, 9.641, 5.569], [0.771, 4.534, 8.464], [8.822, 2.155, 8.61], [4.677, 1.736, 8.489], [6.541, 4.218, 10.424], [8.435, 2.931, 7.243], [2.516, 8.545, 9.67], [5.809, 4.542, 15.024], [3.536, 4.407, 13.514], [3.609, 1.248, 11.244], [1.352, 7.004, 6.495], [7.817, 1.752, 6.258], [5.42, 7.312, 5.408], [9.778, 3.491, 6.543], [10.476, 8.309, 10.188], [3.579, 0.453, 6.052], [6.846, 2.305, 12.179], [2.006, 3.444, 6.432], [3.782, 8.689, 10.626], [9.753, 10.49, 5.901], [1.272, 7.04, 8.129], [1.46, 8.044, 12.388], [5.799, 8.831, 5.974], [3.99, 10.254, 10.792], [2.869, 7.014, 5.947], [2.017, 1.523, 11.358], [7.788, 0.97, 9.024], [6.238, 1.427, 8.813], [0.658, 9.84, 6.397], [8.985, 4.968, 9.728], [2.009, 0.063, 5.842], [0.699, 5.936, 10.793], [0.725, 9.852, 8.006], [8.007, 0.505, 10.531], [7.291, 4.823, 12.875], [3.978, 0.544, 7.63], [3.627, 3.347, 6.255], [1.26, 2.769, 12.058], [8.858, 0.734, 12.921], [5.976, 8.555, 7.567], [4.214, 4.76, 5.656], [7.401, 4.099, 7.766], [2.277, 3.918, 12.586], [9.618, 7.052, 12.631], [4.077, 2.108, 9.952], [7.095, 5.263, 14.462], [0.079, 4.696, 9.945], [7.514, 0.826, 12.041], [4.824, 4.183, 12.512], [1.062, 8.48, 8.969], [8.465, 5.131, 15.346], [4.566, 9.791, 5.491], [4.319, 6.324, 6.151], [10.304, 0.322, 15.153], [0.27, 3.409, 10.934], [6.854, 4.344, 22.061], [9.441, 2.591, 23.159], [4.191, 9.593, 23.152], [3.948, 2.12, 19.379], [9.443, 9.591, 23.157], [8.294, 0.844, 23.585], [5.444, 6.092, 21.576], [2.723, 6.093, 21.772], [1.607, 4.344, 22.063], [6.947, 6.044, 18.78], [8.049, 2.271, 17.265], [0.441, 2.57, 19.234], [9.44, 6.09, 23.158], [5.485, 4.347, 23.536], [10.327, 9.193, 18.783], [0.507, 2.547, 17.201], [0.234, 7.846, 23.525], [5.181, 1.699, 15.548], [8.976, 2.551, 14.878], [1.607, 7.844, 22.055], [9.145, 8.083, 15.765], [8.293, 4.344, 23.587], [3.885, 4.114, 19.65], [0.234, 4.339, 23.533], [9.396, 3.927, 18.703], [3.327, 2.498, 17.593], [3.281, 5.9, 19.069], [5.185, 8.793, 18.852], [5.057, 6.723, 19.302], [6.856, 7.839, 22.057], [7.202, 6.898, 14.294], [2.72, 2.596, 21.775], [7.045, 0.75, 19.929], [0.358, 4.873, 15.443], [8.9, 6.556, 18.739], [0.196, 2.586, 21.577], [7.67, 2.648, 19.238], [7.975, 6.09, 21.765], [7.09, 8.315, 19.797], [5.441, 2.602, 21.576], [6.857, 0.844, 22.057], [2.72, 9.595, 21.764], [2.057, 9.49, 18.962], [5.483, 0.845, 23.524], [4.942, 3.663, 16.686], [8.574, 9.839, 19.6], [8.294, 7.837, 23.585], [1.404, 5.986, 17.812], [7.97, 2.596, 21.77], [3.044, 7.848, 23.582], [9.397, 1.331, 19.528], [4.191, 2.595, 23.162], [1.56, 7.561, 19.942], [1.605, 0.844, 22.058], [6.425, 7.383, 17.3], [3.044, 0.842, 23.583], [1.264, 4.395, 19.928], [0.193, 9.595, 21.572], [5.484, 7.844, 23.528], [10.077, 9.593, 16.749], [9.434, 3.588, 16.527], [3.043, 4.347, 23.592], [4.192, 6.094, 23.161], [0.139, 6.083, 19.403], [5.443, 9.59, 21.569], [1.805, 1.103, 19.803], [1.32, 7.301, 15.086], [7.012, 4.358, 20.026], [0.2, 6.089, 21.578], [5.577, 9.739, 17.144], [0.234, 0.839, 23.531], [7.967, 9.591, 21.775], [3.971, 10.415, 19.289], [3.253, 3.749, 15.016], [5.069, 0.182, 14.044], [6.646, 0.882, 16.761], [2.193, 1.422, 15.698], [3.306, 5.977, 13.998], [5.124, 8.551, 14.442], [6.54, 4.583, 17.523], [3.354, 8.119, 18.27], [2.911, 8.12, 13.778], [5.727, 2.224, 18.283], [6.743, 8.395, 15.707], [9.846, 6.614, 14.635], [4.002, 7.972, 12.045], [7.011, 10.358, 15.058], [8.245, 10.046, 17.552], [3.097, 10.049, 14.244], [6.519, 7.727, 12.133], [2.167, 5.563, 15.908], [1.54, 9.991, 17.124], [3.787, 5.304, 17.156], [6.445, 10.19, 12.465]]}, "structure_after_r2SCAN": {"cell_angstrom": [10.5, 10.5, 29.0], "elements": "Si O Si O O Si Si O Si O O O O Si O Si O O O O Si O Si O O Si Si Si O O O O Si O O Si O O O Si O O O Si O Si O O O O O O O Si Si O O O O O O O Si Si Si O Si O O Si O O Hf Hf Hf Hf Hf O O O Hf Hf O Hf Hf O O O O O O Hf O O O O O O Hf Hf O Hf O O O O O O Hf O O O Hf O Hf O Hf Hf O O O O O Hf O Hf O O O O O Hf Hf O Hf Hf O O O O O O O O O O Zr Zr Sr O O O O Zr O Zr Zr O O O O Sr Zr O O O", "tags": "1111001010010000000001011110000101010010101000101011001100011111111100112221222221112211211212121111121211121212221211212212121212211221211121221111111111111111111111", "positions_angstrom": [[7.46, 4.862, 9.21], [4.256, 1.547, 12.666], [9.685, 1.477, 13.981], [0.502, 2.214, 13.325], [0.617, 8.298, 5.899], [5.634, 7.336, 8.58], [6.331, 3.82, 11.908], [6.863, 6.361, 9.03], [0.352, 7.356, 11.479], [8.092, 10.269, 7.976], [0.619, 5.64, 6.035], [5.111, 8.071, 9.884], [3.835, 1.949, 5.409], [0.667, 4.243, 6.865], [4.625, 6.351, 7.754], [8.202, 0.136, 6.381], [4.425, 3.103, 7.65], [7.179, 9.641, 5.569], [0.771, 4.534, 8.464], [8.822, 2.155, 8.61], [4.677, 1.736, 8.489], [6.533, 4.146, 10.322], [8.435, 2.931, 7.243], [2.536, 8.554, 9.634], [5.855, 4.54, 14.872], [3.548, 4.402, 13.384], [3.575, 1.249, 11.249], [1.352, 7.004, 6.495], [7.817, 1.752, 6.258], [5.42, 7.312, 5.408], [9.778, 3.491, 6.543], [10.482, 8.314, 10.162], [3.579, 0.453, 6.052], [6.853, 2.309, 12.127], [2.006, 3.444, 6.432], [3.77, 8.68, 10.636], [9.753, 10.49, 5.901], [1.272, 7.04, 8.129], [1.512, 8.065, 12.318], [5.799, 8.831, 5.974], [3.957, 10.239, 10.849], [2.869, 7.014, 5.947], [1.98, 1.512, 11.329], [7.788, 0.97, 9.024], [6.238, 1.427, 8.813], [0.658, 9.84, 6.397], [8.988, 5.012, 9.704], [2.009, 0.063, 5.842], [0.744, 5.944, 10.75], [0.725, 9.852, 8.006], [7.972, 0.453, 10.511], [7.287, 4.864, 12.708], [3.978, 0.544, 7.63], [3.627, 3.347, 6.255], [1.237, 2.784, 11.994], [8.868, 0.701, 12.836], [5.976, 8.555, 7.567], [4.214, 4.76, 5.656], [7.401, 4.099, 7.766], [2.274, 3.931, 12.471], [9.668, 7.044, 12.57], [4.058, 2.078, 9.941], [7.087, 5.35, 14.284], [0.078, 4.72, 9.93], [7.491, 0.822, 12.017], [4.818, 4.184, 12.377], [1.074, 8.485, 8.96], [8.482, 5.176, 15.107], [4.566, 9.791, 5.491], [4.319, 6.324, 6.151], [10.271, 0.421, 15.056], [0.233, 3.414, 10.886], [6.619, 4.374, 21.845], [9.206, 2.62, 22.943], [3.956, 9.623, 22.936], [3.665, 2.314, 19.227], [9.208, 9.62, 22.941], [8.06, 0.874, 23.369], [5.21, 6.121, 21.36], [2.488, 6.123, 21.556], [1.372, 4.374, 21.847], [7.111, 6.057, 18.515], [7.892, 2.044, 17.096], [0.144, 2.57, 19.068], [9.206, 6.119, 22.943], [5.25, 4.376, 23.32], [10.293, 9.551, 18.614], [0.207, 2.46, 17.053], [-0.0, 7.876, 23.309], [4.986, 1.599, 15.613], [8.817, 2.603, 14.68], [1.373, 7.874, 21.84], [9.2, 8.141, 15.563], [8.058, 4.374, 23.371], [3.814, 4.267, 19.614], [-0.001, 4.369, 23.317], [9.153, 3.923, 18.529], [3.112, 2.783, 17.437], [3.509, 6.015, 18.835], [5.12, 9.02, 19.119], [5.297, 6.827, 18.902], [6.622, 7.868, 21.841], [7.136, 6.966, 14.061], [2.485, 2.626, 21.56], [6.736, 0.606, 19.559], [0.322, 4.857, 15.541], [9.021, 6.714, 18.519], [-0.039, 2.616, 21.361], [7.408, 2.755, 18.996], [7.74, 6.119, 21.549], [7.069, 8.282, 19.665], [5.207, 2.632, 21.36], [6.623, 0.873, 21.842], [2.485, 9.624, 21.548], [1.912, 9.63, 18.856], [5.249, 0.875, 23.308], [4.973, 3.629, 16.496], [8.482, 9.873, 19.434], [8.059, 7.866, 23.369], [1.637, 6.056, 17.745], [7.735, 2.625, 21.555], [2.809, 7.877, 23.366], [9.084, 1.38, 19.47], [3.956, 2.625, 22.946], [1.173, 7.785, 19.793], [1.37, 0.873, 21.842], [6.803, 6.853, 16.74], [2.809, 0.872, 23.367], [1.044, 4.308, 19.745], [-0.042, 9.624, 21.356], [5.25, 7.874, 23.312], [10.038, 9.663, 16.583], [9.119, 3.563, 16.395], [2.809, 4.377, 23.377], [3.958, 6.124, 22.945], [0.199, 6.128, 19.22], [5.208, 9.619, 21.353], [1.579, 1.162, 19.624], [1.389, 7.217, 15.004], [6.806, 4.446, 19.828], [-0.035, 6.119, 21.362], [5.581, 9.363, 17.228], [-0.001, 0.868, 23.315], [7.732, 9.621, 21.559], [3.842, 10.693, 19.098], [3.286, 3.714, 14.874], [5.007, 0.195, 14.03], [6.411, 0.707, 16.926], [2.112, 1.468, 15.605], [3.318, 5.943, 13.902], [5.042, 8.562, 14.446], [6.824, 4.307, 17.352], [3.329, 8.201, 18.746], [2.952, 8.109, 13.754], [5.486, 2.329, 18.161], [6.741, 8.356, 15.61], [9.921, 6.605, 14.561], [4.049, 7.918, 12.016], [6.848, 10.416, 15.114], [8.143, 9.888, 17.391], [3.043, 10.066, 14.139], [6.611, 7.811, 11.948], [2.192, 5.462, 15.825], [1.576, 9.875, 16.924], [3.97, 5.366, 16.953], [6.419, 10.212, 12.47]]}, "run_times": ["melt and quench of 2 cells with the learned potential PET-MAD, 64 runs (166 atoms): 2,000 to 5,212 s each on 4 vCPUs (AMD EPYC, Intel Xeon).", "r²SCAN relaxation, 128 runs (166 atoms): 101 to 847 s each on 16 vCPUs (AMD EPYC, Intel Xeon).", "HSE06 single point, 4 runs (166 atoms): 490 to 643 s each on 16 vCPUs (AMD EPYC)."]}